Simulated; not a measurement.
{"formula": "MnAu4", "space_group": "I4/m", "property": "phonon spectrum", "method": {"name": "harmonic phonons by finite displacements in r²SCAN", "program": "The DFT code for the forces and phonopy 4.13 for the interpolation, with our own scripts for the force constants and sums", "known_error": "In our tests on crystals that r²SCAN makes magnetic metals, the highest optical frequency at Γ, without any longitudinal shift, was typically 4% from the measured one and at worst 19% (12 crystals), but it gave a stable ferromagnet (hcp Co) a large imaginary mode in two programs."}, "notes": ["The force constants are from frozen waves at 8 distinct wavevectors, on a superlattice that is at least 13 Å across.", "The electrons are smeared by 0.15 eV, which weakens any anomaly that comes from the Fermi surface.", "The sums over the modes are given whether or not the crystal survives to each temperature, and leave out anharmonicity, thermal expansion, the electrons' part and the spins' part.", "The k-points can move a metal's low modes far: in our tests a denser mesh raised one by half in one metal, and made a large imaginary one real in another.", "An instability that the Fermi surface causes between the calculated wavevectors could be missed, as could a weak one to a uniform strain.", "The Debye temperature is that of a Debye spectrum with the same mean frequency, and can lie far from the usual one, which rests on the sound waves.", "The dispersion's lines are in the reciprocal axes of the conventional cell, and run from Γ up to the wave that doubles the primitive cell. A point with * is interpolated, which is least sure for the lowest branches, and can make a real mode imaginary.", "Wavevectors q are in the reciprocal axes of the conventional cell. After ≡ comes the shortest equivalent one.", "The values leave out spin–orbit coupling.", "The remaining notes are on the crystal's structure and ground state.", "r²SCAN can give a metal moments that are too large, or that the real one lacks, and can choose the wrong order."], "values": {"has_imaginary_modes": false, "highest_frequency_cm-1": 170, "optical_frequencies_at_gamma_cm-1": [59, 78, 89, 97, 97, 103, 103, 123, 137, 156, 159, 159], "frequencies_at_zone_boundary_cm-1": {"q = (1/2, 1/2, 0)": [44, 48, 51, 58, 73, 79, 90, 98, 98, 118, 123, 126, 157, 159, 164], "q = (1/2, 0, 1/2)": [49, 52, 60, 61, 65, 73, 84, 90, 97, 123, 125, 131, 157, 163, 170], "q = (0, 0, 1) ≡ (1, 0, 0)": [52, 55, 64, 64, 65, 65, 73, 108, 108, 115, 118, 123, 164, 164, 167]}, "dispersion_cm-1": {"(ζ, 0, 0)": {"ζ = 0": [0, 0, 0, 59, 78, 89, 97, 97, 103, 103, 123, 137, 156, 159, 159], "ζ = 1/4*": [18, 21, 41, 60, 74, 81, 93, 100, 100, 110, 124, 133, 157, 159, 160], "ζ = 1/2*": [33, 40, 60, 67, 72, 76, 84, 93, 105, 116, 120, 130, 160, 161, 162], "ζ = 3/4*": [46, 54, 56, 65, 66, 72, 82, 100, 108, 116, 116, 126, 162, 163, 165], "ζ = 1": [52, 55, 64, 64, 65, 65, 73, 108, 108, 115, 118, 123, 164, 164, 167]}, "(ζ, ζ, 0)": {"ζ = 0": [0, 0, 0, 59, 78, 89, 97, 97, 103, 103, 123, 137, 156, 159, 159], "ζ = 1/8*": [13, 15, 29, 59, 76, 84, 95, 99, 102, 107, 124, 135, 156, 159, 160], "ζ = 1/4*": [25, 29, 55, 60, 71, 75, 90, 101, 102, 113, 123, 132, 158, 158, 162], "ζ = 3/8*": [36, 42, 54, 65, 71, 76, 85, 99, 102, 117, 122, 128, 158, 159, 164], "ζ = 1/2": [44, 48, 51, 58, 73, 79, 90, 98, 98, 118, 123, 126, 157, 159, 164]}, "(0, 0, ζ)": {"ζ = 0": [0, 0, 0, 59, 78, 89, 97, 97, 103, 103, 123, 137, 156, 159, 159], "ζ = 1/4*": [33, 33, 56, 60, 80, 80, 81, 85, 112, 114, 114, 141, 159, 159, 162], "ζ = 1/2*": [56, 57, 57, 66, 66, 72, 75, 85, 113, 113, 115, 143, 161, 161, 168], "ζ = 3/4*": [57, 57, 59, 61, 65, 70, 70, 92, 108, 108, 130, 133, 162, 162, 168], "ζ = 1": [52, 55, 64, 64, 65, 65, 73, 108, 108, 115, 118, 123, 164, 164, 167]}}, "density_of_states": {"bin_width_cm-1": 10, "percent_of_modes": [0, 0, 1, 3, 6, 11, 10, 8, 8, 7, 6, 6, 7, 6, 0, 7, 13]}, "mean_frequency_cm-1": 99, "mean_frequency_by_element_cm-1": {"Mn": 149, "Au": 87}, "debye_temperature_of_the_mean_frequency_K": 190, "widest_gap_cm-1": 12, "branch_groups": [{"branches": 12, "range_cm-1": [0, 144], "kinetic_energy_percent": {"Au": 95}}, {"branches": 3, "range_cm-1": [156, 170], "kinetic_energy_percent": {"Mn": 80, "Au": 20}}], "zero_point_energy_meV_per_atom": 18.4, "vibrational_free_energy_meV_per_atom": {"50 K": 17, "100 K": 9, "200 K": -21, "298 K": -63, "600 K": -237, "1000 K": -528}, "vibrational_entropy_J_per_K_mol_atoms": {"50 K": 8.6, "100 K": 20.8, "200 K": 36.4, "298 K": 46.0, "600 K": 63.3, "1000 K": 76.0}, "isochoric_heat_capacity_J_per_K_mol_atoms": {"50 K": 13.7, "100 K": 20.8, "200 K": 23.8, "298 K": 24.4, "600 K": 24.8, "1000 K": 24.9}, "isochoric_specific_heat_at_298_K_J_per_g_K": 0.145, "mean_on_site_force_constant_N_per_m": {"Mn": 75, "Au": 100}, "rms_displacement_along_one_axis_at_298_K_Å": {"Mn": 0.096, "Au": 0.094}, "rms_displacement_along_one_axis_at_0_K_Å": {"Mn": 0.047, "Au": 0.034}, "rms_displacement_by_axis_at_298_K_Å": {"Mn": {"c": 0.095, "perpendicular to c": 0.096}, "Au": {"c": 0.095, "perpendicular to c": 0.094}}}, "structure": {"cell": {"a": 6.517, "c": 4.015}, "sites": [["Mn", "2a", 0, 0, 0], ["Au", "8h", 0.2044, 0.3982, 0]], "relaxed_in": "r²SCAN", "starting_structure": "a calculated one from the Materials Project"}, "ground_state": {"method": "r²SCAN", "program": "dft", "energy_above_hull_meV_per_atom": 0, "magnetic_order": "ferromagnetic"}, "notes_on_the_results": {"notes": ["The zone's boundary is listed only where a wave doubles the cell. The softest mode there has 100% of its kinetic energy on Au, and moves the atoms mostly perpendicular to c. Au moves furthest.", "The forces are those of its calculated ferromagnetic order at 0 K."]}, "run_times": {"this_property": ["r²SCAN single point, 43 runs (spin-polarised): from 17 s (5 atoms, 1,536 k-points) to 36 min (30 atoms, 256 k-points) on 16 vCPUs, summing to 4.2 h.", "phonopy, phonon spectrum and thermal properties from given force constants (5 atoms): 2 s on 4 vCPUs (Intel Xeon).", "phonopy, phonon density of states from given force constants (5 atoms): 2 s on 4 vCPUs (Intel Xeon).", "phonopy, phonon dispersion from given force constants (5 atoms): 2 s on 4 vCPUs (Intel Xeon).", "Together these used 67 vCPU-hours."]}}